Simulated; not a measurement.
{"formula": "RuPt3", "space_group": "P4/mmm", "property": "Mössbauer parameters", "of": {"nucleus": "99Ru"}, "method": {"name": "r²SCAN", "program": "dft", "known_error": "In our tests its isomer shifts missed 11 measured ones by 0.06 mm/s on average, of a range of 1.9."}, "notes": ["The parameters are for atoms at rest. Velocities are for the γ ray of 89.4 keV. The coupling is eQVzz, for the excited level's tabulated quadrupole moment Q of +231 mb (Stone, IAEA, INDC(NDS)-0833, 2021).", "The isomer shift is against Ru metal, from the density at the nucleus by a straight line that is fitted to the measured shifts of 11 sites. Four of those are complex ions, which we calculated in salts of our own choice. We haven't compared this nucleus's calculated couplings with measured ones.", "Spin–orbit coupling is left out, which can move the gradients at and beside Pt. In our tests it moved some heavy elements' by next to nothing, and Bi's in Bi₂Se₃ by over half."], "structure": {"cell": {"a": 2.749, "c": 7.849}, "sites": [["Ru", "1a", 0, 0, 0], ["Pt", "1b", 0, 0, 0.5], ["Pt", "2h", 0.5, 0.5, 0.2374]], "relaxed_in": "r²SCAN", "starting_structure": "a calculated one from the Alexandria database"}, "values": {"sites": {"Ru": {"isomer_shift_mm_per_s": -0.24, "quadrupole_coupling_mm_per_s": -0.12, "Vzz_1e21_V_per_m2": -1.61, "asymmetry": 0, "Vzz_axis": "along c"}}}, "ground_state": {"method": "r²SCAN", "program": "dft", "energy_above_hull_meV_per_atom": 3, "magnetic_order": "none"}, "notes_on_the_results": {"notes": ["By Löwdin's projections, Ru's d orbitals hold 7.18 electrons, and dxy + dx²−y² − (dxz + dyz)/2 − dz² is 0.00, with z along the axis of Vzz. These counts move charge from anions to cations, so they compare only between sites with like neighbours, and to about 0.03 electron. A positive imbalance makes Vzz more positive, but uneven p orbitals, which aren't counted, often outweigh it."]}, "run_times": {"this_property": ["r²SCAN single point with electric field gradients (4 atoms, 16,820 k-points): 13 s on 16 vCPUs (AMD EPYC).", "r²SCAN single point with electric field gradients (4 atoms, 6,300 k-points): 30 s on 4 vCPUs (AMD EPYC).", "r²SCAN single point (4 atoms, 3,468 k-points): 21 s on 4 vCPUs (AMD EPYC).", "Together these used 6.9 vCPU-minutes."]}}